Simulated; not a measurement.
{"material": "amorphous Si₀.₇Ti₀.₃O₂ on monolayer MoS₂", "family": "amorphous insulators on monolayer channels", "design": {"channel": "MoS2", "host": "Si", "guest": "Ti", "share": 0.3, "nitrogen": 0}, "what": "one periodic stack of amorphous Si₀.₇Ti₀.₃O₂ and monolayer MoS₂, with two interfaces", "formula": "Mo12Ti12H8O84S24Si28", "method": "A stack is periodic, with one perfect trigonal prismatic sheet of 12 formula units between the two faces of a film of the insulator. The film was melted and quenched alone by the learned potential PET-MAD, with every mass set to 25 u, and four hydrogens on each face, which extra anions balance (two H₂O in an oxide). Restraints kept it within 21 Å, the anions apart, and each hydrogen on an anion near its face. That potential, with D3's dispersion, laid the sheet on the film and set the stack's height. Then r²SCAN+rVV10 relaxed its atoms for up to about eight steps at Γ, and r²SCAN at one other k-point lined up the sheet and the film's middle by the potentials at their atoms. The insulator's edges are medians over 6 cells of the glass alone, which PET-MAD quenched and r²SCAN relaxed. They are from PBE0 with 1/ε∞ of exact exchange, in one snapshot of PET-MAD's zero-point and 300 K vibrations. The sheet is cut from the 2H crystal, as r²SCAN+rVV10 relaxes that. Its edges are the free sheet's in HSE06, each moved as spin–orbit coupling moves r²SCAN's. The code is our DFT code, but for the crystal, the spin–orbit shifts and the glass's ε∞, which are VASP's.", "check_against_measurements": {"summary": "This method failed its check, against 20 barriers for holes by photoemission on MoS₂ and WS₂ of one or more layers. A change of insulator was 1.31 eV off (root mean square), where 0.5 was allowed and predicting no change gives 1.28. The values were 1.0 eV off, and the worst, one each of TiO₂ and ZnO, 2.5 eV. Three changes of channel on silica were 0.95 eV off, against 0.57. Six conduction edges by internal photoemission were from 0.4 eV too low to 1.4 eV too high. These figures are from before hydrogen was tethered to the anions in the melt. The channel's gap, which the barrier for electrons subtracts, is unchecked, as are the density, the permittivity and the bonds.", "properties": {}}, "caveats": ["The barriers rest on the dipoles of the film's faces, which the potential and the assumed amount of hydrogen set, and the standard errors leave that out. The potential feels no long-range field, and nothing keeps a film unpolarised. So a stack's barriers are for the film's middle, between faces whose own can differ by 2 eV. An insulator that is grown on a sheet may meet it quite differently, and its screening of the sheet's gap isn't included.", "A stack has a gap if r²SCAN gives it over 0.3 eV at its one k-point. The others are averaged in, and the mean is unsound if they are the majority.", "By our own rule, a cell is partly crystallised if its cations' strongest Bragg peak is over half a perfect crystal's. Glassy ones have 0.15 to 0.4 of it, and some lie between.", "The hybrid's gaps of these glasses can miss those of real films by about 2 eV either way. Silica's is 9.9 eV against a measured 8.9 (Afanas'ev and Stesmans, 2000).", "The quick quench leaves defects in some films, such as molecules of water, or silicon with under four anions."], "against_photoemission": "This very pair wasn't compared. In the check's SiO₂ on monolayer MoS₂, the insulator's conduction edge over the channel's valence edge is 1.41 eV above one group's measured value. In the check's SiO₂ on multilayer MoS₂, the insulator's conduction edge over the channel's valence edge is 0.97 eV above one group's measured value. This design may miss by another amount.", "this_stack": {"electron_barrier_ev": 1.254, "hole_barrier_ev": 3.869, "r2scan_gap_at_one_k_point_ev": 2.072}, "mean_of_all_stacks": {"electron_barrier_ev": 1.43, "hole_barrier_ev": 3.693, "percent_with_a_gap": 100.0}, "partly_crystallised": false, "strongest_bragg_peak_of_the_cations": 0.193, "closest_pair_across_without_hydrogen": {"atoms": "S–O", "angstrom": 2.87}, "hydrogens_on_no_anion": 0, "oxygens_with_two_or_more_hydrogens": 2, "silicons_with_under_four_anions": 0, "quench_ps": 14.4, "structure_from_learned_potential": {"lattice_angstrom": [[11.0, 0.0, 0.0], [-5.5, 9.526, 0.0], [0.0, 0.0, 27.99]], "sites_fractional": [["Mo", 0.1888, 0.6761, 0.0479], ["S", 0.8557, 0.3432, 0.9916], ["S", 0.8569, 0.3436, 0.1022], ["Mo", 0.3556, 0.0093, 0.0479], ["S", 0.0219, 0.6768, 0.9925], ["S", 0.0213, 0.6758, 0.1033], ["Mo", 0.1875, 0.1771, 0.0482], ["S", 0.854, 0.8421, 0.9925], ["S", 0.8537, 0.8424, 0.1034], ["Mo", 0.3551, 0.5098, 0.0479], ["S", 0.0211, 0.1757, 0.9922], ["S", 0.0204, 0.177, 0.1033], ["Mo", 0.5224, 0.8423, 0.0482], ["S", 0.1893, 0.5103, 0.9921], ["S", 0.1879, 0.5093, 0.1031], ["Mo", 0.5211, 0.3422, 0.0477], ["S", 0.188, 0.0108, 0.9933], ["S", 0.1881, 0.0097, 0.1034], ["Mo", 0.6874, 0.6755, 0.048], ["S", 0.3541, 0.3429, 0.9924], ["S", 0.3552, 0.3436, 0.1035], ["Mo", 0.854, 0.0092, 0.0478], ["S", 0.5217, 0.6761, 0.9925], ["S", 0.5214, 0.6756, 0.1036], ["Mo", 0.6888, 0.1763, 0.0472], ["S", 0.3573, 0.8425, 0.9932], ["S", 0.3552, 0.8429, 0.1036], ["Mo", 0.855, 0.509, 0.0475], ["S", 0.5209, 0.1755, 0.9919], ["S", 0.5221, 0.1765, 0.1031], ["Mo", 0.0205, 0.8423, 0.048], ["S", 0.6878, 0.5095, 0.9922], ["S", 0.6881, 0.5088, 0.1032], ["Mo", 0.0219, 0.343, 0.0472], ["S", 0.6878, 0.0085, 0.9921], ["S", 0.6879, 0.0105, 0.1032], ["Si", 0.6681, 0.9425, 0.3462], ["O", 0.0683, 0.0325, 0.682], ["O", 0.1347, 0.2609, 0.8231], ["O", 0.4896, 0.6225, 0.7523], ["Si", 0.9541, 0.6482, 0.7074], ["O", 0.8835, 0.0998, 0.8596], ["Ti", 0.4331, 0.1857, 0.7934], ["O", 0.2687, 0.2191, 0.3828], ["O", 0.8401, 0.8648, 0.4615], ["Si", 0.2478, 0.7611, 0.6732], ["O", 0.9395, 0.8095, 0.2858], ["Ti", 0.9321, 0.0472, 0.713], ["O", 0.1788, 0.769, 0.528], ["O", 0.0782, 0.6673, 0.3099], ["O", 0.7737, 0.9748, 0.3904], ["Ti", 0.7944, 0.1805, 0.8315], ["O", 0.6204, 0.1124, 0.6198], ["O", 0.2721, 0.7695, 0.6162], ["O", 0.1662, 0.3762, 0.4146], ["O", 0.6463, 0.5835, 0.5017], ["Si", 0.1438, 0.6155, 0.3516], ["Si", 0.1356, 0.2101, 0.5262], ["O", 0.1043, 0.5973, 0.8819], ["O", 0.3316, 0.6921, 0.6992], ["O", 0.9951, 0.0567, 0.5253], ["O", 0.5349, 0.5153, 0.2978], ["O", 0.6489, 0.8055, 0.3184], ["O", 0.9393, 0.6828, 0.4778], ["O", 0.6675, 0.0302, 0.7961], ["Si", 0.5087, 0.3577, 0.3017], ["Si", 0.9487, 0.3418, 0.5086], ["Si", 0.5137, 0.9448, 0.7707], ["O", 0.6474, 0.5115, 0.7223], ["O", 0.2333, 0.2438, 0.4784], ["O", 0.848, 0.3303, 0.2806], ["O", 0.3549, 0.1819, 0.6435], ["O", 0.7855, 0.0617, 0.2105], ["O", 0.5341, 0.7087, 0.551], ["O", 0.8425, 0.5297, 0.2351], ["O", 0.601, 0.3225, 0.2655], ["O", 0.088, 0.6461, 0.6868], ["O", 0.526, 0.9216, 0.3699], ["O", 0.9965, 0.7893, 0.7385], ["Si", 0.8073, 0.5724, 0.6106], ["O", 0.2725, 0.9137, 0.6905], ["Ti", 0.2483, 0.0675, 0.6907], ["O", 0.7978, 0.2602, 0.5351], ["O", 0.9213, 0.2983, 0.4522], ["Ti", 0.1922, 0.9708, 0.8679], ["O", 0.8293, 0.1034, 0.6786], ["Si", 0.3455, 0.1628, 0.5857], ["O", 0.0434, 0.2299, 0.7368], ["O", 0.7998, 0.5277, 0.3385], ["O", 0.7282, 0.2676, 0.3663], ["Si", 0.8959, 0.9533, 0.4117], ["O", 0.0227, 0.5024, 0.3873], ["O", 0.7279, 0.4459, 0.4304], ["O", 0.666, 0.5789, 0.5965], ["O", 0.1973, 0.98, 0.3329], ["Si", 0.8407, 0.9318, 0.5148], ["Si", 0.9556, 0.8283, 0.7899], ["O", 0.5, 0.2419, 0.5611], ["O", 0.7082, 0.9597, 0.5159], ["O", 0.8055, 0.8102, 0.553], ["O", 0.9468, 0.8721, 0.3762], ["O", 0.2318, 0.8701, 0.908], ["Si", 0.0283, 0.9257, 0.3255], ["Si", 0.0901, 0.3376, 0.7809], ["O", 0.2149, 0.4999, 0.7712], ["Ti", 0.6742, 0.6807, 0.7454], ["O", 0.0233, 0.1044, 0.4245], ["Si", 0.0143, 0.6528, 0.5225], ["O", 0.6918, 0.6513, 0.3966], ["Ti", 0.5769, 0.6369, 0.3486], ["O", 0.9822, 0.9934, 0.7914], ["O", 0.2455, 0.7371, 0.3882], ["O", 0.8641, 0.6477, 0.6616], ["O", 0.0119, 0.5075, 0.5137], ["O", 0.5439, 0.3437, 0.3575], ["O", 0.761, 0.4077, 0.6125], ["O", 0.4068, 0.7822, 0.7858], ["O", 0.7255, 0.2685, 0.1953], ["O", 0.677, 0.2719, 0.7082], ["O", 0.3455, 0.2427, 0.2927], ["Si", 0.0224, 0.1009, 0.8399], ["O", 0.79, 0.7184, 0.7989], ["Si", 0.2301, 0.1442, 0.3308], ["O", 0.9315, 0.6458, 0.5714], ["Si", 0.7019, 0.406, 0.7403], ["Si", 0.7512, 0.3597, 0.2425], ["Ti", 0.7637, 0.6179, 0.4521], ["O", 0.8718, 0.5125, 0.7424], ["O", 0.2797, 0.9957, 0.5766], ["O", 0.4697, 0.7956, 0.4696], ["Si", 0.0125, 0.3569, 0.4039], ["O", 0.0729, 0.8341, 0.8264], ["Si", 0.5403, 0.8419, 0.5218], ["O", 0.4319, 0.0254, 0.7866], ["Si", 0.7028, 0.3978, 0.3755], ["Si", 0.3543, 0.6432, 0.7516], ["O", 0.4531, 0.9039, 0.5489], ["Ti", 0.4161, 0.7728, 0.4076], ["Si", 0.2962, 0.8598, 0.5677], ["O", 0.222, 0.5445, 0.3229], ["O", 0.3421, 0.1395, 0.85], ["O", 0.7312, 0.0733, 0.3093], ["O", 0.2392, 0.2162, 0.568], ["Ti", 0.6664, 0.251, 0.5772], ["O", 0.5472, 0.9647, 0.7139], ["Ti", 0.909, 0.6304, 0.2901], ["O", 0.4394, 0.6345, 0.3842], ["O", 0.6181, 0.3333, 0.7903], ["O", 0.7783, 0.8546, 0.7203], ["O", 0.9456, 0.3291, 0.8019], ["Si", 0.1796, 0.2385, 0.4246], ["O", 0.9525, 0.2569, 0.3569], ["O", 0.7131, 0.2322, 0.8767], ["O", 0.3193, 0.1721, 0.7447], ["Ti", 0.6733, 0.1185, 0.681], ["O", 0.0648, 0.0887, 0.3142], ["O", 0.0747, 0.0391, 0.8824], ["O", 0.0716, 0.3143, 0.5302], ["Si", 0.8171, 0.2348, 0.3277], ["Si", 0.655, 0.6643, 0.5516], ["H", 0.7762, 0.0485, 0.2448], ["H", 0.7532, 0.1961, 0.1966], ["H", 0.1994, 0.5275, 0.2897], ["H", 0.8684, 0.0587, 0.2017], ["H", 0.1465, 0.5389, 0.8829], ["H", 0.1923, 0.7689, 0.9013], ["H", 0.6799, 0.2976, 0.8726], ["H", 0.0709, 0.5903, 0.8496]]}, "structure_after_r2scan": {"lattice_angstrom": [[11.0, 0.0, 0.0], [-5.5, 9.526, 0.0], [0.0, 0.0, 27.99]], "sites_fractional": [["Mo", 0.2124, 0.6987, 0.0444], ["S", 0.8788, 0.3654, 0.9882], ["S", 0.8798, 0.3651, 0.0996], ["Mo", 0.3791, 0.0316, 0.0441], ["S", 0.0446, 0.6978, 0.989], ["S", 0.0455, 0.6986, 0.1003], ["Mo", 0.2122, 0.199, 0.0444], ["S", 0.8783, 0.8647, 0.9885], ["S", 0.879, 0.8654, 0.1002], ["Mo", 0.3793, 0.5319, 0.0444], ["S", 0.0453, 0.1982, 0.9883], ["S", 0.0452, 0.1988, 0.1], ["Mo", 0.5463, 0.8651, 0.0448], ["S", 0.2131, 0.5324, 0.9885], ["S", 0.212, 0.5316, 0.1], ["Mo", 0.5452, 0.3647, 0.0443], ["S", 0.2125, 0.033, 0.9888], ["S", 0.2124, 0.032, 0.1], ["Mo", 0.7124, 0.6982, 0.0445], ["S", 0.3789, 0.3653, 0.9885], ["S", 0.379, 0.3651, 0.1002], ["Mo", 0.8788, 0.0318, 0.0442], ["S", 0.5462, 0.6987, 0.9888], ["S", 0.5459, 0.698, 0.1004], ["Mo", 0.7122, 0.1985, 0.0441], ["S", 0.381, 0.8648, 0.9892], ["S", 0.379, 0.8653, 0.1003], ["Mo", 0.8788, 0.5315, 0.0445], ["S", 0.5453, 0.1984, 0.9883], ["S", 0.5452, 0.198, 0.0998], ["Mo", 0.0454, 0.8652, 0.0443], ["S", 0.7122, 0.5315, 0.9886], ["S", 0.7119, 0.531, 0.1003], ["Mo", 0.0457, 0.3651, 0.0439], ["S", 0.7119, 0.0313, 0.9884], ["S", 0.7126, 0.0327, 0.1001], ["Si", 0.6597, 0.9304, 0.346], ["O", 0.0585, 0.03, 0.6848], ["O", 0.1253, 0.2556, 0.8249], ["O", 0.4802, 0.6178, 0.755], ["Si", 0.9432, 0.6428, 0.7076], ["O", 0.8726, 0.0947, 0.8603], ["Ti", 0.4262, 0.1846, 0.7957], ["O", 0.2614, 0.2183, 0.3826], ["O", 0.8346, 0.8566, 0.4615], ["Si", 0.2395, 0.7581, 0.6754], ["O", 0.9379, 0.8068, 0.2853], ["Ti", 0.9236, 0.0437, 0.7168], ["O", 0.1701, 0.7565, 0.5308], ["O", 0.0727, 0.6609, 0.3114], ["O", 0.7637, 0.9644, 0.391], ["Ti", 0.7845, 0.1794, 0.8341], ["O", 0.6079, 0.1023, 0.6213], ["O", 0.2719, 0.7693, 0.6187], ["O", 0.1541, 0.37, 0.416], ["O", 0.6389, 0.5746, 0.5015], ["Si", 0.1308, 0.5992, 0.3523], ["Si", 0.127, 0.2017, 0.5265], ["O", 0.0979, 0.5893, 0.882], ["O", 0.3201, 0.6882, 0.7029], ["O", 0.987, 0.0479, 0.5254], ["O", 0.5356, 0.5122, 0.2936], ["O", 0.6474, 0.7961, 0.3184], ["O", 0.9347, 0.6786, 0.4788], ["O", 0.6607, 0.031, 0.7967], ["Si", 0.506, 0.3543, 0.3], ["Si", 0.9373, 0.3311, 0.5098], ["Si", 0.5047, 0.9434, 0.7732], ["O", 0.6389, 0.5084, 0.7235], ["O", 0.2242, 0.2371, 0.4786], ["O", 0.8449, 0.3232, 0.2819], ["O", 0.3446, 0.1735, 0.6442], ["O", 0.83, 0.0804, 0.2108], ["O", 0.5265, 0.6991, 0.5514], ["O", 0.8388, 0.5218, 0.2357], ["O", 0.598, 0.3126, 0.2661], ["O", 0.0777, 0.643, 0.6862], ["O", 0.5138, 0.902, 0.3689], ["O", 0.9829, 0.7831, 0.7387], ["Si", 0.7968, 0.5624, 0.6113], ["O", 0.2615, 0.9093, 0.6932], ["Ti", 0.2387, 0.064, 0.6928], ["O", 0.7881, 0.249, 0.5373], ["O", 0.9075, 0.2857, 0.4536], ["Ti", 0.1866, 0.9692, 0.8687], ["O", 0.8182, 0.0981, 0.6819], ["Si", 0.3374, 0.1546, 0.5865], ["O", 0.0336, 0.2283, 0.7392], ["O", 0.7949, 0.5239, 0.338], ["O", 0.7142, 0.2592, 0.3652], ["Si", 0.8886, 0.9457, 0.4116], ["O", 0.0058, 0.4898, 0.3878], ["O", 0.7232, 0.4407, 0.4301], ["O", 0.6558, 0.5683, 0.5965], ["O", 0.194, 0.9788, 0.3336], ["Si", 0.8331, 0.9223, 0.5148], ["Si", 0.9469, 0.8252, 0.7905], ["O", 0.4925, 0.2362, 0.5622], ["O", 0.7, 0.9494, 0.5157], ["O", 0.798, 0.8003, 0.5527], ["O", 0.9427, 0.8687, 0.3755], ["O", 0.2292, 0.8643, 0.9056], ["Si", 0.0253, 0.9231, 0.325], ["Si", 0.0808, 0.3347, 0.7838], ["O", 0.2061, 0.4978, 0.7749], ["Ti", 0.6658, 0.6773, 0.7478], ["O", 0.0148, 0.098, 0.4245], ["Si", 0.0055, 0.6433, 0.5236], ["O", 0.6922, 0.6499, 0.3968], ["Ti", 0.5769, 0.626, 0.3473], ["O", 0.9703, 0.99, 0.7915], ["O", 0.2363, 0.7157, 0.3896], ["O", 0.8524, 0.6413, 0.6618], ["O", 0.9998, 0.4968, 0.5139], ["O", 0.5391, 0.3485, 0.357], ["O", 0.7518, 0.3981, 0.6146], ["O", 0.4006, 0.7804, 0.7888], ["O", 0.7262, 0.2594, 0.1962], ["O", 0.664, 0.2662, 0.709], ["O", 0.3416, 0.2396, 0.2924], ["Si", 0.0115, 0.0956, 0.8413], ["O", 0.7824, 0.7142, 0.8011], ["Si", 0.2258, 0.1425, 0.3307], ["O", 0.9204, 0.6344, 0.572], ["Si", 0.6922, 0.4016, 0.7413], ["Si", 0.7493, 0.3516, 0.2429], ["Ti", 0.7592, 0.6123, 0.4523], ["O", 0.8626, 0.5064, 0.7424], ["O", 0.2745, 0.9886, 0.5762], ["O", 0.464, 0.7792, 0.4691], ["Si", 0.9984, 0.346, 0.4053], ["O", 0.0695, 0.837, 0.8254], ["Si", 0.5323, 0.8306, 0.5213], ["O", 0.4212, 0.0215, 0.7899], ["Si", 0.697, 0.3944, 0.3749], ["Si", 0.3462, 0.6405, 0.7551], ["O", 0.4451, 0.8934, 0.548], ["Ti", 0.4086, 0.7528, 0.407], ["Si", 0.2907, 0.8519, 0.5689], ["O", 0.2024, 0.5219, 0.3237], ["O", 0.3322, 0.1424, 0.8511], ["O", 0.7201, 0.063, 0.3099], ["O", 0.2301, 0.2067, 0.5683], ["Ti", 0.6566, 0.2416, 0.5792], ["O", 0.5338, 0.9603, 0.7159], ["Ti", 0.9057, 0.6268, 0.2896], ["O", 0.4342, 0.6179, 0.3814], ["O", 0.6115, 0.3309, 0.7916], ["O", 0.7695, 0.8501, 0.7226], ["O", 0.9368, 0.327, 0.8049], ["Si", 0.1704, 0.2332, 0.4248], ["O", 0.9385, 0.2442, 0.3588], ["O", 0.6982, 0.2231, 0.8794], ["O", 0.3124, 0.1688, 0.7461], ["Ti", 0.6624, 0.1122, 0.6829], ["O", 0.0609, 0.086, 0.3133], ["O", 0.063, 0.0309, 0.8827], ["O", 0.0613, 0.3046, 0.531], ["Si", 0.8057, 0.2242, 0.3283], ["Si", 0.6473, 0.6547, 0.5514], ["H", 0.7989, 0.0491, 0.2431], ["H", 0.7677, 0.1983, 0.1966], ["H", 0.171, 0.4952, 0.2914], ["H", 0.9279, 0.1074, 0.2101], ["H", 0.1452, 0.5379, 0.8895], ["H", 0.1848, 0.7625, 0.8985], ["H", 0.7071, 0.3105, 0.89], ["H", 0.073, 0.572, 0.8487]]}, "definitions": "The barrier for holes is the channel's valence edge less the insulator's, and that for electrons is the insulator's conduction edge less the channel's. By our own rule, the glass's valence edge passes over one filled level for every 20 anions, which in oxides usually puts it 0.2 to 0.7 eV under the highest, and with nitrogen can put it further. Its conduction edge passes over up to as many empty levels that are spread over fewer than ten atoms.", "run_times": ["r²SCAN and HSE06 on the channel in our DFT code, 2 runs (3 to 12 atoms): 8 to 30 s each on 16 vCPUs (AMD EPYC, Intel Xeon).", "melt, quench and vibrations of the glass with PET-MAD, 6 runs (111 atoms): 951 to 2,157 s each on 4 vCPUs (AMD EPYC, Intel Xeon).", "r²SCAN relaxation of the glass in our DFT code, 6 runs (111 atoms): 108 to 285 s each on 16 vCPUs (AMD EPYC).", "levels of the glass in our DFT code, once with HSE06 and twice with dielectric-dependent PBE0, 6 runs (111 atoms): 272 to 908 s each on 16 vCPUs (AMD EPYC, Intel Xeon).", "melt and quench of the film with PET-MAD, 16 runs (132 atoms): 1,597 to 3,472 s each on 4 vCPUs (AMD EPYC).", "relaxation of the sheet on the film with PET-MAD and D3, 16 runs (168 atoms): 308 to 651 s each on 4 vCPUs (AMD EPYC).", "r²SCAN+rVV10 relaxation of the stack in our DFT code, 16 runs (168 atoms): 65 to 126 s each on 16 vCPUs (AMD EPYC)."]}